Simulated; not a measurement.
{"formula": "RbLi2Mg2F7", "space_group": "I4/mmm", "property": "Bader charges", "method": {"name": "r²SCAN, with Bader's analysis of the density", "program": "our DFT code", "known_error": "In our tests on over 100 crystals, our DFT code's and VASP's mean charges of an element differed by 0.01 e in the median, and by about 0.3 e at most, in perchlorates, where our DFT code's match a calculation with all the electrons."}, "notes": ["A Bader charge is not an oxidation state: in a salt it's usually smaller, and in an alloy it also counts how the atoms share the space.", "Our own script averages the atoms' charges, and gives any maximum of the density on a bond between two like atoms of a non-metal or metalloid to those atoms.", "The remaining notes are on the crystal's structure and ground state.", "The gap of a halide in r²SCAN is typically 25 to 35% too narrow, by our tests."], "values": {"mean_charges_e": {"Rb": 0.89, "Li": 0.92, "Mg": 1.79, "F": -0.9}, "mean_basin_volumes_Å3": {"Rb": 20.8, "Li": 2.9, "Mg": 4.5, "F": 14.0}}, "structure": {"cell": {"a": 4, "c": 16.723}, "sites": [["Rb", "2a", 0, 0, 0], ["Li", "4d", 0, 0.5, 0.25], ["Mg", "4e", 0, 0, 0.3805], ["F", "2b", 0, 0, 0.5], ["F", "4e", 0, 0, 0.263], ["F", "8g", 0, 0.5, 0.1248]], "relaxed_in": "r²SCAN", "starting_structure": "a calculated one from the Alexandria database"}, "ground_state": {"method": "r²SCAN", "program": "our DFT code", "energy_above_hull_meV_per_atom": 16, "magnetic_order": "none"}, "run_times": {"this_property": ["Our DFT code, r²SCAN single point with Bader charges (12 atoms, 400 k-points): 9 s on 4 vCPUs (AMD EPYC)."]}}